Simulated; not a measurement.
{"formula": "Ag2Ti4O9", "space_group": "C2/m", "property": "point defect", "of": {"defect": "Cl on O's site", "site": ["O", "4i", 0.4813, 0, 0.1366]}, "method": {"name": "r²SCAN supercell at one k-point, searched from several starting structures in PBEsol, relaxed in VASP, given its energies by single points in our DFT code, corrected for its size, and set against HSE06's band edges", "program": "VASP 6.6.1 for the supercells' structures, with our DFT code for their energies, our DFT code for the band edges and the permittivity, and pydefect 0.10.1 for the correction", "known_error": "Twenty donors' levels were 0.15 eV from measured ones on average, but the seven deeper than 0.1 eV were 0.4 off and the worst 1.4; formation energies were 0.5 eV off for Schottky and Frenkel pairs, nearly all in halides, and a like calculation of neutral oxygen vacancies was 0.8 eV off. All those tests but the oxygen vacancies' had VASP's energies for the supercells, and not our DFT code's. The cells weren't relaxed again in our DFT code, which would usually change the energies only slightly. A capture's relaxation and emission peak are more sensitive to that."}, "notes": ["Only the nearest neighbours are listed, so longer bonds may be left out. In such a compound of Ti, HSE06's gap may be too wide as well as too narrow, and the levels' depths err with it. The edges' error also passes into the formation energies of charged states, and of those with a shallow or localised carrier.", "The remaining notes are on the crystal's structure and ground state.", "r²SCAN puts Cu's and Ag's filled d levels too high, so such a compound's gap is typically 0.8 to 1.5 eV too narrow, and can close."], "caution": "Some of these results are doubtful; see the notes after them.", "values": {"host_band_gap_eV": 3.17, "stable_charges": [1, 0], "transition_levels": [{"charges": "+1/0", "above_valence_band_eV": 2.4, "below_conduction_band_eV": 0.77}], "formation_energy_with_fermi_level_at_valence_band_top_eV": {"+1": 0.14, "0": 2.54}, "formation_energy_with_fermi_level_in_mid_gap_eV": 1.73, "growth_for_these_energies": {"chemical_potentials_from_elements_at_0_K_eV": {"Cl": -1.22, "O": -0.3}, "in_equilibrium_with": ["the phases into which the crystal would decompose, in its place", "solid TiO₂ from the Materials Project", "solid AgCl from the Materials Project", "solid Ag₃O from the Materials Project"]}, "unpaired_electrons": {"+1": 0, "0": 1}, "capture_of_a_carrier": {"charge_before": 0, "captures": "hole", "zero_phonon_line_eV": 2.4, "relaxation_energy_eV": 0.55, "mean_phonon_energy_meV": 82, "huang_rhys_factor": null, "classical_barrier_to_nonradiative_capture_eV": null, "emission_peak_if_radiative_eV": 1.85, "emission_width_at_300_K_eV": 0.52}}, "structure": {"cell": {"a": 17.57, "b": 3.721, "c": 12.132, "beta": 110.14}, "sites": [["Ag", "4i", 0.0187, 0, 0.3801], ["Ag", "4i", 0.0597, 0, 0.1585], ["Ti", "4i", 0.2564, 0, 0.8363], ["Ti", "4i", 0.3017, 0, 0.6086], ["Ti", "4i", 0.3454, 0, 0.3821], ["Ti", "4i", 0.3853, 0, 0.1445], ["O", "4i", 0.1439, 0, 0.8436], ["O", "4i", 0.1873, 0, 0.6332], ["O", "4i", 0.229, 0, 0.4209], ["O", "4i", 0.2709, 0, 0.2057], ["O", "4i", 0.3188, 0, 0.9817], ["O", "4i", 0.3437, 0, 0.7665], ["O", "4i", 0.3881, 0, 0.5509], ["O", "4i", 0.4306, 0, 0.3354], ["O", "4i", 0.4813, 0, 0.1366]], "relaxed_in": "r²SCAN", "starting_structure": "a calculated one from the Materials Cloud three-dimensional crystals database, as copied in the data set Massive Atomic Diversity"}, "ground_state": {"method": "r²SCAN", "program": "our DFT code", "energy_above_hull_meV_per_atom": 20, "magnetic_order": "none"}, "notes_on_the_results": {"notes": ["Charges from +1 to −1 were calculated, in a supercell of 90 atoms whose images lie 10.4 Å apart. There, at one mean-value k-point, away from Γ, VASP relaxed nine defect structures with PBEsol, and then, with r²SCAN, the best at each charge that the defect held. A relaxation stops, often at its first step in the second functional, once it is predicted to gain under 4 meV more in the first or 8 meV in the second, and that gain is counted. One that runs out of steps may have up to 50 meV left. The size correction (after Kumagai and Oba) uses a static permittivity of 14 to 24 by axis. Of three sites it is on the one that is lowest at a charge of +1, by 1.29 and 3.05 eV in PBEsol. Its other charges were started only there, and on another site its levels may differ. Of the nine sites that O has, only three were calculated.", "Aligned by the mean electrostatic potential, HSE06's valence-band top lies 0.68 eV below r²SCAN's, and its conduction-band bottom 0.56 eV above r²SCAN's, whose gap is 1.93 eV with the supercell's settings. Unless it is said below, a deep level stays put while those edges move, so its depth changes by that edge's shift.", "The formation energies and levels are from single points in our DFT code with r²SCAN, at the same k-point, on the structures that VASP relaxed: the perfect cell's and the defect's at charges of +1 and 0. The elements' energies are our DFT code's too, as the chemical potentials are. The structures, the spins, the orbitals that decide which states count and the relaxation that follows a capture are VASP's. So are r²SCAN's own gap and band edges above, and the energy by which the perfect crystal traps a carrier, which therefore compares only roughly with the energies here.", "At a charge of +1, it has 1 Ti at 2.36 Å, 2 Ag at 2.50 Å and 1 O at 2.88 Å, where O had 1 Ti at 1.72 Å, 2 Ag at 2.28 Å and 1 O at 2.83 Å, and lies 0.6 Å off the site. At a charge of 0, with one unpaired electron and 59% of the atoms' spin on one Ti, it has 1 Ti at 2.43 Å, 2 Ag at 2.49 Å and 1 O at 2.88 Å, where O had 1 Ti at 1.72 Å, 2 Ag at 2.28 Å and 1 O at 2.83 Å, and lies 0.7 Å off the site.", "By these energies the crystal can't form from O₂ at 1000 K and 1 bar (−1.10 eV for O), so, of the growths that its competing phases allow, the one that needs the least of that gas is taken, whether or not it is the best. These energies put the crystal 20 meV per atom above its competing phases of other formulas, which is within the functional's error, so it is taken as level with them, which narrows the chemical potentials' range or fixes them.", "At a charge of 0 the defect can capture a hole from the valence-band top, which frees 2.40 eV. The atoms then move, by 1.3 amu^½ Å in mass-weighted distance, and give 0.55 eV to phonons, so the emission peaks at 1.85 eV. Of that relaxation, 0.23 eV is the correction for the cell's size, mostly for the ions' polarisation beyond it. The motion and its forces are only those within the cell. By the forces that set off that motion, the phonons' mean energy is 82 meV. That makes the band 0.50 eV wide at half its height in the cold, and 0.52 eV at 300 K. The classical barrier to capture and the Huang–Rhys factor are too sensitive to the small forces that were left on the initial structure to be given. Any error in HSE06's gap passes into these energies. Stiff modes rule the phonons' mean energy, so a Huang–Rhys factor made from it would be a lower bound. The hole is taken from its band's edge, though by this method it first traps itself in this crystal, by 0.45 eV, which would lower the zero-phonon line by as much. In our tests in GaN, this method's emission peaks were 0.15 to 0.9 eV too low."]}, "run_times": {"this_property": ["Our DFT code, r²SCAN single point, 4 runs: from 19 s (30 atoms, 36 k-points) to 4.2 min (90 atoms, 1 k-point, spin-polarised) on 4 vCPUs (Intel Xeon), summing to 6.6 min.", "Our DFT code, HSE06 single point with band energies (30 atoms, 36 k-points, bands at 2 k-points): 6.9 min on 16 vCPUs (Intel Xeon).", "Our DFT code, r²SCAN single point with band energies (30 atoms, 60 k-points, bands at 4 k-points): 11 s on 16 vCPUs (Intel Xeon).", "Our DFT code, r²SCAN DFPT Γ-point phonons, permittivity and Born charges with their ground state (30 atoms, 60 k-points, 80-point k-mesh for the field's response in a reduced basis): 2.3 h on 16 vCPUs (AMD EPYC).", "pydefect, finite-size charge corrections, 10 runs: 2 to 4 s each on 4 vCPUs (Intel Xeon), summing to 24 s.", "Its runs, timed or not, include those on the perfect crystal, and any on an element, but not those behind its hull of competing phases."]}}